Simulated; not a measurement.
{"material": "amorphous SiO₂/largely crystalline HfO₂ with an oxide layer of 75% Na and 25% Ga", "family": "dipole layers between amorphous silica and largely crystalline hafnia", "design": {"dopant": "Ga", "codopant": "Na", "share": 75}, "added_cations_1e14_per_cm2": {"Ga": 1.81, "Na": 5.44}, "method": "Learned potentials made this structure. NEP89 quenched the two films, and PET-MAD relaxed them, and then, with every mass set to 25 u, melted the middle of the stack at 5000 K, held it at 3200 K for 4.5 ps, cooled it to 1400 K in 9 ps and then to 100 K, and relaxed it. r²SCAN at 500 eV (PAW, Γ point, dipole correction) then relaxed it for up to 12 steps, towards 0.12 eV/Å. Atoms tagged 0 stayed where the potentials put them, and those tagged 2 moved as one body. The undoped stacks' and crystalline oxides' values were calculated beforehand in the DFT code, with the same PAW files. A threshold shift is the vacuum step of a blank, which is the same stack with a layer of HfO₂, less this stack's.", "check_against_measurements": "This method missed its check: for six elements, differences between mean shifts were 0.32 V off, where 0.25 was allowed and predicting no change gives 0.44. That supports a large change's direction, and not its size. The other quantities are unchecked. No measured shift was compared for Ga. No measured shift was compared for Na.", "limits": "There is no silicon channel, gate metal or fixed charge, and the layer was put at the interface by hand. The potentials have no explicit long-range electrostatics. PET-MAD's energies favour large dipoles more than r²SCAN's do, so it probably exaggerates differences between layers. The slab's free faces can set its gap. The melt's height is fixed by an assumed volume for each oxide, which the added thickness mostly repeats.", "note": "This is one small glass. Its step scatters from glass to glass by 0.6 to 1.2 V, depending on the layer, so only the mean of many is a prediction. A state's shares are as the DFT code divides it among the atoms, and another division would give other shares.", "zero_of_the_shifts": "The blank only adds HfO₂ to HfO₂, which should shift nothing, yet its vacuum step lies 0.26 ± 0.05 V from that of the stack with no layer, for an unknown cause. So the zero of these shifts is unsure by about that much, and those from the blank were mostly more negative than the measured ones.", "threshold_shift_of_all_cells_V": {"mean": -1.174, "standard_error": 0.081, "cells": 125, "mean_from_the_stack_with_no_layer": -0.91}, "r2SCAN": {"vacuum_step_hafnia_less_silica_eV": -0.594, "slab_gap_eV": 4.074, "highest_filled_state_shares": {"O": 0.93, "Si": 0.05, "Hf": 0.01, "Na": 0.02, "Ga": 0.0}, "lowest_empty_state_shares": {"O": 0.4, "Si": 0.0, "Hf": 0.59, "Na": 0.0, "Ga": 0.0}, "threshold_shift_V": -0.867, "largest_force_left_eV_per_angstrom": 0.097, "dopants": {"Ga": {"effective_coordination_number": 4.06, "oxygen_bond_angstrom": 1.856, "share_of_its_oxygens_on_Si": 0.43, "share_of_its_oxygens_on_Hf": 0.57}, "Na": {"effective_coordination_number": 3.61, "oxygen_bond_angstrom": 2.33, "share_of_its_oxygens_on_Si": 0.63, "share_of_its_oxygens_on_Hf": 0.37}}, "Si_O_Si_bridges": 43, "oxygens_on_one_Si": 10, "O_O_bonds": 0}, "structure_from_the_learned_potentials": {"cell_angstrom": [10.5, 10.5, 28.0], "elements": "O Si O O O O O O O O O O O Si Si Si O O Si Si O O O O Si Si O Si Si O Si O Si O O O O Si O Si Si O O O Si O O O O O Si O O O O O O O Si O Si O Si O O Si Si Si Si O O O Hf O O Hf Hf O O O O O O O O O O O O Hf O O O Hf O Hf O O O O O O Hf O Hf O O Hf Hf Hf O O Hf O O O Hf Hf O O O O Hf O Hf Hf O Hf O Hf O Hf O O Hf Hf O O O Hf O O O Hf O Na Ga Na Na O O Na O Ga O O Na Na", "tags": "01100111000100001100110111110001100100111000001010010110000111100011001111121122222111212221111211212221112211212222112211212122112221122211121211111111111111", "positions_angstrom": [[9.02, 7.674, 6.012], [8.303, 9.154, 14.326], [3.045, 6.525, 10.594], [6.569, 7.898, 8.622], [5.704, 0.952, 7.664], [2.082, 8.371, 14.067], [5.344, 9.357, 12.334], [2.695, 2.003, 8.994], [7.184, 9.766, 6.074], [5.627, 4.313, 5.446], [6.888, 3.154, 7.331], [1.68, 2.533, 11.193], [9.786, 10.264, 5.972], [10.114, 6.482, 6.35], [3.222, 9.884, 6.292], [6.782, 3.162, 5.703], [10.451, 7.72, 12.601], [3.601, 3.268, 14.735], [4.653, 4.762, 6.712], [9.652, 3.538, 5.987], [5.603, 5.996, 10.298], [0.484, 6.706, 10.32], [3.261, 10.345, 7.844], [5.898, 2.557, 9.759], [9.762, 7.167, 11.28], [1.81, 6.188, 9.609], [2.1, 10.44, 10.436], [0.566, 8.02, 14.088], [9.175, 4.836, 8.609], [6.327, 1.685, 5.212], [5.993, 0.391, 6.14], [7.141, 9.935, 10.25], [2.445, 1.125, 11.63], [0.166, 2.249, 5.845], [3.303, 5.57, 6.287], [0.179, 4.456, 12.705], [5.41, 5.811, 7.678], [2.508, 6.942, 6.704], [4.059, 1.485, 11.476], [5.479, 2.251, 11.362], [7.789, 8.772, 9.344], [2.224, 7.022, 8.297], [3.272, 8.268, 6.212], [9.987, 6.098, 7.942], [8.67, 9.215, 6.503], [1.891, 0.118, 5.671], [8.8, 8.059, 10.365], [4.352, 3.371, 7.548], [5.662, 3.461, 12.46], [10.084, 5.055, 5.54], [0.534, 0.724, 6.374], [9.632, 4.135, 10.037], [1.067, 7.062, 5.993], [2.149, 0.595, 13.052], [8.805, 5.931, 11.684], [8.748, 9.251, 8.124], [8.274, 3.358, 5.131], [9.363, 3.619, 7.57], [5.638, 2.512, 8.137], [3.814, 4.015, 10.543], [6.682, 10.021, 11.874], [4.177, 5.718, 12.647], [9.411, 4.432, 11.664], [4.597, 10.316, 5.572], [0.81, 0.624, 8.004], [6.348, 6.304, 8.878], [2.451, 3.284, 9.956], [4.243, 5.522, 11.06], [2.168, 0.381, 8.894], [7.698, 5.417, 8.873], [8.009, 9.61, 12.766], [1.708, 4.58, 9.293], [10.464, 4.628, 14.661], [8.948, 8.692, 17.183], [6.497, 5.877, 17.991], [1.958, 0.716, 22.436], [1.807, 9.838, 18.548], [0.486, 5.967, 18.481], [3.707, 7.114, 22.868], [3.707, 9.922, 22.809], [7.206, 9.923, 22.816], [7.209, 1.865, 22.867], [3.708, 4.672, 22.814], [7.043, 8.586, 19.218], [3.731, 8.869, 19.044], [0.336, 6.69, 15.161], [8.948, 4.719, 20.86], [6.084, 5.053, 14.71], [8.957, 7.44, 21.053], [8.957, 0.718, 22.439], [5.456, 9.967, 20.855], [8.863, 5.993, 17.066], [9.14, 3.208, 17.331], [5.375, 7.634, 18.444], [1.634, 8.607, 17.045], [1.958, 5.966, 22.441], [0.328, 3.519, 19.204], [7.382, 0.71, 18.036], [8.947, 9.967, 20.855], [7.09, 2.386, 14.814], [7.206, 4.674, 22.822], [5.457, 4.718, 20.86], [5.459, 0.717, 22.44], [5.614, 7.732, 16.526], [5.464, 4.341, 18.734], [3.958, 5.978, 18.622], [3.708, 1.862, 22.866], [0.208, 3.303, 21.341], [0.46, 2.384, 17.441], [2.203, 4.929, 18.805], [1.955, 4.714, 20.858], [8.351, 3.352, 12.185], [3.71, 8.552, 21.338], [1.958, 2.188, 21.049], [5.458, 7.439, 21.055], [1.955, 9.963, 20.854], [10.454, 7.472, 17.236], [9.033, 4.633, 18.602], [0.206, 9.922, 22.806], [0.209, 7.114, 22.866], [3.672, 3.44, 19.291], [7.582, 10.214, 15.277], [0.208, 8.551, 21.337], [0.393, 2.826, 15.414], [7.208, 3.308, 21.344], [8.732, 9.92, 18.662], [7.209, 7.116, 22.869], [3.708, 3.303, 21.34], [10.439, 0.582, 18.244], [6.663, 1.174, 16.2], [0.21, 1.863, 22.866], [8.956, 5.969, 22.444], [5.46, 2.19, 21.055], [7.28, 3.654, 19.278], [7.131, 6.346, 15.905], [5.459, 5.968, 22.445], [8.958, 2.191, 21.053], [0.207, 4.673, 22.812], [7.814, 7.65, 14.626], [3.626, 2.386, 16.482], [2.108, 3.774, 17.184], [1.958, 7.437, 21.051], [0.174, 8.683, 19.202], [7.207, 8.557, 21.341], [2.33, 1.091, 17.501], [3.365, 8.286, 12.251], [4.619, 4.394, 13.796], [5.354, 0.757, 19.098], [4.339, 0.441, 13.7], [5.368, 2.923, 17.284], [8.581, 4.847, 14.641], [0.355, 0.826, 14.233], [4.718, 0.733, 15.956], [7.338, 3.755, 13.721], [9.964, 9.19, 14.569], [6.59, 1.18, 11.886], [3.548, 8.57, 15.69], [8.315, 1.821, 10.401]]}, "structure_after_r2SCAN": {"cell_angstrom": [10.5, 10.5, 28.0], "elements": "O Si O O O O O O O O O O O Si Si Si O O Si Si O O O O Si Si O Si Si O Si O Si O O O O Si O Si Si O O O Si O O O O O Si O O O O O O O Si O Si O Si O O Si Si Si Si O O O Hf O O Hf Hf O O O O O O O O O O O O Hf O O O Hf O Hf O O O O O O Hf O Hf O O Hf Hf Hf O O Hf O O O Hf Hf O O O O Hf O Hf Hf O Hf O Hf O Hf O O Hf Hf O O O Hf O O O Hf O Na Ga Na Na O O Na O Ga O O Na Na", "tags": "01100111000100001100110111110001100100111000001010010110000111100011001111121122222111212221111211212221112211212222112211212122112221122211121211111111111111", "positions_angstrom": [[9.02, 7.674, 6.012], [8.265, 9.075, 14.239], [3.026, 6.494, 10.586], [6.569, 7.898, 8.622], [5.704, 0.952, 7.664], [2.039, 8.275, 13.955], [5.384, 9.291, 12.226], [2.699, 1.996, 8.975], [7.184, 9.766, 6.074], [5.627, 4.313, 5.446], [6.888, 3.154, 7.331], [1.686, 2.518, 11.174], [9.786, 10.264, 5.972], [10.114, 6.482, 6.35], [3.222, 9.884, 6.292], [6.782, 3.162, 5.703], [10.389, 7.679, 12.538], [3.517, 3.181, 14.546], [4.653, 4.762, 6.712], [9.652, 3.538, 5.987], [5.593, 5.996, 10.287], [0.455, 6.659, 10.281], [3.261, 10.345, 7.844], [5.91, 2.55, 9.742], [9.719, 7.088, 11.239], [1.799, 6.165, 9.592], [2.088, 10.436, 10.428], [0.526, 7.917, 14.024], [9.175, 4.836, 8.609], [6.327, 1.685, 5.212], [5.993, 0.391, 6.14], [7.184, 9.968, 10.198], [2.453, 1.117, 11.615], [0.166, 2.249, 5.845], [3.303, 5.57, 6.287], [0.21, 4.394, 12.615], [5.41, 5.811, 7.678], [2.508, 6.942, 6.704], [4.06, 1.472, 11.437], [5.481, 2.23, 11.325], [7.789, 8.761, 9.329], [2.224, 7.022, 8.297], [3.272, 8.268, 6.212], [9.987, 6.098, 7.942], [8.67, 9.215, 6.503], [1.891, 0.118, 5.671], [8.752, 7.991, 10.342], [4.352, 3.371, 7.548], [5.68, 3.471, 12.372], [10.084, 5.055, 5.54], [0.534, 0.724, 6.374], [9.661, 4.102, 9.992], [1.067, 7.062, 5.993], [2.168, 0.562, 13.031], [8.779, 5.84, 11.634], [8.748, 9.251, 8.124], [8.274, 3.358, 5.131], [9.363, 3.619, 7.57], [5.638, 2.512, 8.137], [3.816, 3.999, 10.514], [6.71, 10.007, 11.814], [4.182, 5.698, 12.622], [9.416, 4.352, 11.615], [4.597, 10.316, 5.572], [0.81, 0.624, 8.004], [6.348, 6.304, 8.878], [2.452, 3.274, 9.938], [4.238, 5.503, 11.039], [2.168, 0.381, 8.894], [7.698, 5.417, 8.873], [8.049, 9.622, 12.688], [1.717, 4.562, 9.254], [10.447, 4.477, 14.562], [8.702, 8.445, 16.964], [6.325, 5.761, 17.79], [1.766, 0.52, 22.163], [1.609, 9.692, 18.31], [0.323, 5.777, 18.276], [3.515, 6.919, 22.595], [3.515, 9.726, 22.535], [7.014, 9.728, 22.543], [7.017, 1.669, 22.594], [3.515, 4.476, 22.54], [6.858, 8.412, 18.971], [3.538, 8.708, 18.785], [0.27, 6.568, 15.038], [8.755, 4.523, 20.587], [6.054, 4.966, 14.661], [8.764, 7.244, 20.779], [8.764, 0.522, 22.165], [5.264, 9.771, 20.582], [8.725, 5.814, 16.87], [8.96, 3.017, 17.047], [5.18, 7.481, 18.223], [1.454, 8.47, 16.824], [1.766, 5.77, 22.168], [0.148, 3.303, 18.929], [7.183, 0.568, 17.888], [8.754, 9.771, 20.581], [6.902, 2.262, 14.62], [7.013, 4.478, 22.549], [5.264, 4.522, 20.586], [5.266, 0.521, 22.167], [5.486, 7.67, 16.328], [5.291, 4.199, 18.471], [3.761, 5.804, 18.346], [3.515, 1.667, 22.593], [0.016, 3.107, 21.067], [0.268, 2.165, 17.172], [2.027, 4.74, 18.537], [1.763, 4.518, 20.585], [8.387, 3.223, 12.085], [3.517, 8.356, 21.064], [1.766, 1.992, 20.776], [5.265, 7.244, 20.782], [1.763, 9.767, 20.58], [10.292, 7.314, 17.08], [8.861, 4.418, 18.351], [0.013, 9.726, 22.533], [0.016, 6.919, 22.593], [3.488, 3.246, 18.992], [7.512, 10.128, 15.179], [0.016, 8.356, 21.063], [0.242, 2.587, 15.162], [7.015, 3.112, 21.07], [8.515, 9.727, 18.411], [7.017, 6.92, 22.596], [3.516, 3.107, 21.067], [10.237, 0.373, 17.964], [6.515, 1.085, 16.049], [0.017, 1.667, 22.592], [8.764, 5.773, 22.17], [5.268, 1.994, 20.781], [7.091, 3.48, 19.0], [7.029, 6.34, 15.76], [5.266, 5.772, 22.171], [8.765, 1.995, 20.779], [0.014, 4.477, 22.538], [7.735, 7.567, 14.405], [3.456, 2.233, 16.26], [1.89, 3.63, 16.88], [1.765, 7.241, 20.778], [-0.027, 8.498, 18.942], [7.015, 8.361, 21.067], [2.16, 0.934, 17.292], [3.401, 8.206, 12.218], [4.605, 4.336, 13.737], [5.074, 0.553, 18.823], [4.383, 0.344, 13.557], [5.203, 2.785, 17.022], [8.586, 4.712, 14.441], [0.192, 0.704, 13.921], [4.576, 0.574, 15.793], [7.324, 3.644, 13.6], [9.92, 9.082, 14.524], [6.571, 1.155, 11.859], [3.453, 8.699, 15.591], [8.299, 1.746, 10.299]]}, "run_times": ["melt and quench of 2 cells with the learned potential PET-MAD, 64 runs (158 atoms): 2,685 to 6,241 s each on 4 vCPUs (AMD EPYC, Intel Xeon).", "r²SCAN relaxation, 125 runs (158 atoms): 138 to 780 s each on 16 vCPUs (AMD EPYC, Intel Xeon).", "HSE06 single point, 4 runs (158 atoms): 514 to 1,085 s each on 16 vCPUs (AMD EPYC, Intel Xeon)."]}